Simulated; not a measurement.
{"formula": "Mg8InSn4", "space_group": "Pm-3m", "property": "electric field gradients and quadrupole couplings", "method": {"name": "r²SCAN", "program": "dft", "known_error": "In our tests on 74 crystals, 83 quadrupole couplings of various elements lay typically 10% from the measured ones, and within 25% four times in five, though small ones can be far off."}, "notes": ["The gradients are for atoms at rest. Vzz is the tensor's principal value of largest size. A coupling is the size of eQVzz/h, for the isotope's tabulated quadrupole moment Q (Stone, IAEA, INDC(NDS)-0833, 2021). A site's number counts its element's sites in the structure's order.", "Spin–orbit coupling is left out, which can move the gradients at and beside In and Sn. In our tests it moved some heavy elements' by next to nothing, and Bi's in Bi₂Se₃ by over half."], "caution": "Some of these results are doubtful; see the notes after them.", "values": {"sites": {"Mg": {"Vzz_1e21_V_per_m2": -0.69, "asymmetry": 0.0, "Vzz_axis": "along ⟨111⟩ (along its bonds to In and Sn)", "isotope": "25Mg", "quadrupole_coupling_size_MHz": 3.33, "highest_NQR_line_MHz": 0.999}, "In": {"Vzz_1e21_V_per_m2": 0.0}, "Sn1": {"Vzz_1e21_V_per_m2": 0.0}, "Sn2": {"Vzz_1e21_V_per_m2": 11.2, "asymmetry": 0.0}}}, "structure": {"cell": {"a": 6.9}, "sites": [["Mg", "8g", 0.2547, 0.2547, 0.2547], ["In", "1a", 0, 0, 0], ["Sn", "1b", 0.5, 0.5, 0.5], ["Sn", "3d", 0.5, 0, 0]], "relaxed_in": "r²SCAN", "starting_structure": "a calculated one from the Alexandria database"}, "ground_state": {"method": "r²SCAN", "program": "dft", "energy_above_hull_meV_per_atom": 79, "magnetic_order": "none"}, "notes_on_the_results": {"notes": ["Among the atoms of Mg, Vzz lies along 4 different directions.", "At Sn2, a coarser mesh of k-points may change the gradient by up to a quarter, or by 0.04 × 10²¹ V/m² where it is small."]}, "run_times": {"this_property": ["r²SCAN single point with electric field gradients, 2 runs (13 atoms): 17 s (7×7×7 k-mesh) and 24 s (9×9×9 k-mesh) on 4 vCPUs (AMD EPYC)."]}}